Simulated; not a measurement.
{"material": "amorphous Hf₅₀Zr₂₇Si₂₃ oxide", "family": "amorphous high-κ oxides", "design": {"base": "Hf", "second": "Zr", "second_percent": 27, "third": "Si", "third_percent": 23, "fourth": null, "fourth_percent": 0, "nitrogen": 0}, "nominal_atomic_percent": {"Hf": 16.67, "O": 66.67, "Si": 7.67, "Zr": 9.0}, "method": "One cell of this glass, which learned potentials quenched from the melt and DFT then relaxed. One cell's values scatter about the glass's. Springs kept the hot anions from pairing. So fast a quench leaves more disorder than a real glass has, and the composition may really crystallise or unmix. VASP then calculated the cells in r²SCAN+rVV10 at one k-point, without spin. A cell counts as relaxed if no force is over 0.15 eV/Å. A learned potential proposes how the ions follow a strain or a field, and directions in which it slides are pinned. That can leave one cell's modulus a fifth too high. The moduli are Voigt's averages, an upper bound. Neighbours are counted within 1.32 times the cation's usual distance to its three nearest anions, and their means are over the cations. The mean bond length averages each kind of bond's median. The formation energy is from the elements' crystals and molecules, whose runs had their own cutoff and k-meshes, with no correction. The electrons' responses are plain r²SCAN's. The spectrum is of independent electrons on a finer mesh, with the empty bands raised by HSE06's shift. Tauc's line is fitted where α is 30,000 to 200,000 per cm, and no gap is given where it ends well below the cells' lowest transitions. The index is at 633 nm, from ε∞ in a finite field, with that spectrum's dispersion.", "check_against_measurements": {"summary": "Against measurements on dense films and bulk glasses of oxides and oxynitrides, this method's mean error, and its root-mean-square error in a change, were: density 1% low and 5% (45 cases); Young's modulus 18% low and 21% (29 cases); index 1% high and 3% (34 cases); dielectric constant κ 3% low and 37% (76 cases); Tauc gap 13% low and 23% (31 cases, and 1 with no value). Over amorphous materials of all sorts, they were 1% high and 2% for 50 bond lengths, and 1% high and 13% for 53 coordination numbers. No formation energy or thermal conductivity was compared.", "properties": {"density": {"bar": "met", "least_change_taken_as_resolved": "12%"}, "Young's modulus": {"bar": "missed, with an error in a change of 21% (23% among films), against a bar of 11% and 64% for predicting no change", "least_change_taken_as_resolved": "26%"}, "refractive index": {"bar": "missed, with an error in a change of 4.1% among films, against a bar of 3.5% and 19% for predicting no change", "least_change_taken_as_resolved": "7%"}, "dielectric constant κ": {"bar": "missed, with an error in a change of 37% (45% among films), against a bar of 15% and 90% for predicting no change", "least_change_taken_as_resolved": "57%"}, "Tauc gap": {"bar": "missed, with an error in a change of 23%, against a bar of 9% and 39% for predicting no change", "least_change_taken_as_resolved": "26%"}, "mean bond length": {"bar": "missed, with an error in a change of 2.7% among films, against a bar of 2% and 22% for predicting no change", "least_change_taken_as_resolved": "4%"}, "mean coordination number": {"bar": "missed, with an error in a change of 13% (15% among films), against a bar of 10% and 69% for predicting no change", "least_change_taken_as_resolved": "17%"}}}, "atoms_in_the_cell": {"Hf": 17, "O": 66, "Si": 7, "Zr": 9}, "density_g_per_cm3": 6.762, "youngs_modulus_gpa": 138.97, "mean_coordination": 5.848, "mean_bond_length_angstrom": 2.041, "formation_energy_ev_per_atom": -3.53, "static_dielectric_constant": 13.704, "refractive_index": 1.988, "tauc_gap_ev": 5.46, "bulk_modulus_gpa": 128.707, "shear_modulus_gpa": 52.638, "electronic_dielectric_constant": 3.846, "hse06_gap_between_levels_at_gamma_ev": 5.121, "failures": [], "structure_from_the_learned_potential": {"cubic_cell_side_angstrom": 10.802, "positions_angstrom": {"Hf": [[4.27, 9.326, 7.444], [1.231, 2.496, 0.44], [0.628, 7.969, 9.052], [0.87, 9.281, 5.595], [8.256, 1.768, 3.347], [2.927, 3.207, 8.716], [8.715, 5.289, 8.713], [2.72, 10.536, 0.073], [5.199, 3.745, 2.754], [1.039, 1.488, 3.505], [8.574, 1.797, 0.072], [6.164, 7.203, 2.248], [8.542, 8.441, 0.173], [6.806, 9.624, 4.737], [3.687, 6.786, 4.957], [3.214, 5.669, 0.222], [0.855, 5.025, 3.317]], "O": [[4.845, 2.923, 8.913], [9.85, 4.052, 7.266], [2.377, 10.219, 7.098], [9.927, 9.213, 1.613], [7.257, 1.835, 9.254], [4.893, 10.544, 0.51], [10.335, 7.524, 10.709], [0.238, 7.365, 3.165], [7.364, 0.684, 1.557], [2.023, 7.187, 10.337], [0.892, 7.728, 6.965], [1.014, 1.874, 7.9], [1.864, 0.956, 1.601], [4.899, 9.383, 5.465], [4.018, 4.215, 1.296], [3.236, 1.997, 6.81], [9.971, 1.024, 2.255], [2.647, 9.181, 1.75], [8.314, 7.053, 1.928], [8.175, 3.018, 1.738], [7.286, 8.71, 9.395], [4.831, 7.013, 0.536], [3.792, 5.4, 8.985], [9.822, 2.156, 4.558], [2.057, 4.358, 7.205], [10.265, 5.515, 4.94], [9.688, 8.988, 8.104], [6.984, 4.398, 8.355], [8.889, 3.925, 10.276], [7.044, 3.289, 4.193], [1.96, 4.111, 10.254], [4.602, 5.435, 6.437], [2.774, 0.554, 4.046], [9.781, 5.153, 2.553], [8.08, 6.387, 10.304], [10.735, 6.059, 8.644], [10.454, 1.845, 10.435], [8.51, 10.318, 3.672], [9.764, 8.401, 5.414], [6.697, 8.725, 1.072], [7.628, 9.221, 6.58], [0.365, 10.158, 3.719], [0.824, 0.698, 5.749], [3.629, 9.338, 9.423], [8.644, 10.58, 10.271], [1.993, 5.739, 5.038], [0.857, 3.265, 2.26], [6.853, 0.924, 4.818], [1.898, 6.033, 1.84], [8.904, 0.916, 7.246], [5.575, 10.189, 3.017], [4.116, 4.983, 3.972], [7.215, 7.755, 4.079], [2.416, 8.484, 4.683], [5.723, 10.4, 8.189], [5.174, 1.853, 2.122], [3.389, 7.44, 6.952], [4.706, 2.643, 4.695], [2.623, 1.551, 9.957], [6.516, 5.199, 2.091], [5.289, 7.528, 8.354], [4.544, 7.643, 3.361], [8.631, 6.687, 7.095], [1.091, 9.574, 10.322], [1.587, 3.223, 4.576], [6.346, 2.456, 6.819]], "Si": [[4.327, 6.336, 7.792], [5.776, 0.424, 1.718], [1.964, 0.999, 6.919], [6.195, 2.35, 5.247], [8.925, 8.238, 6.86], [6.351, 2.93, 8.382], [9.855, 10.279, 2.773]], "Zr": [[1.012, 7.944, 1.297], [3.215, 3.818, 5.526], [3.601, 9.706, 3.501], [7.751, 10.538, 8.45], [5.433, 8.646, 10.204], [10.139, 2.181, 6.609], [0.464, 5.608, 6.733], [8.383, 5.026, 1.122], [9.254, 6.896, 3.804]]}}, "structure_relaxed_by_dft": {"cubic_cell_side_angstrom": 10.784, "positions_angstrom": {"Hf": [[4.248, 9.298, 7.434], [1.244, 2.503, 0.45], [0.639, 7.961, 9.024], [0.866, 9.275, 5.578], [8.224, 1.769, 3.342], [2.922, 3.196, 8.709], [8.711, 5.27, 8.699], [2.712, 10.515, 0.078], [5.191, 3.747, 2.755], [1.023, 1.498, 3.496], [8.587, 1.789, 0.088], [6.15, 7.211, 2.227], [8.54, 8.426, 0.17], [6.795, 9.604, 4.731], [3.676, 6.769, 4.947], [3.224, 5.666, 0.219], [0.853, 5.032, 3.311]], "O": [[4.84, 2.898, 8.914], [9.835, 4.059, 7.246], [2.359, 10.194, 7.087], [9.907, 9.175, 1.626], [7.255, 1.821, 9.253], [4.874, 10.535, 0.506], [10.324, 7.503, 10.682], [0.256, 7.344, 3.167], [7.354, 0.678, 1.548], [2.025, 7.167, 10.304], [0.888, 7.718, 6.937], [1.015, 1.896, 7.884], [1.867, 0.956, 1.609], [4.884, 9.384, 5.461], [4.019, 4.196, 1.284], [3.241, 1.988, 6.799], [9.933, 1.029, 2.215], [2.634, 9.172, 1.756], [8.295, 7.046, 1.912], [8.133, 3.02, 1.737], [7.313, 8.68, 9.358], [4.822, 7.023, 0.529], [3.816, 5.374, 8.973], [9.814, 2.141, 4.527], [2.061, 4.36, 7.206], [10.233, 5.501, 4.927], [9.686, 8.991, 8.082], [6.976, 4.379, 8.336], [8.889, 3.908, 10.258], [7.039, 3.292, 4.214], [1.962, 4.114, 10.238], [4.605, 5.416, 6.41], [2.749, 0.549, 4.068], [9.769, 5.149, 2.536], [8.058, 6.37, 10.278], [10.722, 6.053, 8.633], [10.462, 1.846, 10.402], [8.48, 10.31, 3.657], [9.738, 8.404, 5.395], [6.692, 8.731, 1.05], [7.606, 9.214, 6.574], [0.348, 10.16, 3.715], [0.809, 0.703, 5.749], [3.599, 9.305, 9.404], [8.647, 10.558, 10.262], [1.975, 5.731, 5.034], [0.859, 3.267, 2.265], [6.825, 0.921, 4.793], [1.904, 6.019, 1.827], [8.879, 0.919, 7.207], [5.567, 10.154, 3.003], [4.068, 4.966, 3.949], [7.204, 7.747, 4.063], [2.411, 8.468, 4.685], [5.709, 10.335, 8.248], [5.175, 1.846, 2.143], [3.381, 7.411, 6.951], [4.694, 2.643, 4.694], [2.616, 1.543, 9.942], [6.491, 5.204, 2.104], [5.301, 7.513, 8.326], [4.542, 7.631, 3.364], [8.622, 6.68, 7.09], [1.077, 9.553, 10.32], [1.555, 3.219, 4.59], [6.337, 2.407, 6.825]], "Si": [[4.343, 6.31, 7.776], [5.769, 0.418, 1.714], [1.96, 0.999, 6.91], [6.178, 2.342, 5.251], [8.907, 8.233, 6.847], [6.345, 2.908, 8.38], [9.826, 10.269, 2.759]], "Zr": [[1.015, 7.922, 1.284], [3.196, 3.807, 5.518], [3.592, 9.695, 3.506], [7.75, 10.527, 8.443], [5.45, 8.657, 10.155], [10.122, 2.187, 6.582], [0.462, 5.6, 6.719], [8.362, 5.02, 1.115], [9.236, 6.89, 3.794]]}}, "run_times": ["melt and quench on the learned potential PET-MAD-S 1.6 (with VASP's single points, to correct its pressure), 6 runs (99 to 102 atoms): 3,841 to 9,156 s each on 4 vCPUs (AMD EPYC, Intel Xeon).", "r²SCAN+rVV10 relaxation in VASP, 6 runs (99 to 102 atoms): 316 to 566 s each on 16 vCPUs (AMD EPYC, Intel Xeon).", "r²SCAN response to a field in VASP, 4 runs (99 to 102 atoms): 726 to 2,453 s each on 16 vCPUs (AMD EPYC).", "r²SCAN+rVV10 force constants in VASP, 4 runs (99 to 102 atoms): 542 to 671 s each on 16 vCPUs (AMD EPYC, Intel Xeon).", "r²SCAN+rVV10 elastic constants in VASP, 6 runs (99 to 102 atoms): 712 to 1,953 s each on 16 vCPUs (AMD EPYC, Intel Xeon).", "HSE06 levels in VASP, 4 runs (99 to 102 atoms): 176 to 293 s each on 16 vCPUs (AMD EPYC, Intel Xeon).", "r²SCAN optical spectrum in VASP, 4 runs (99 to 102 atoms): 448 to 1,290 s each on 16 vCPUs (AMD EPYC)."]}